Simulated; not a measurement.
{"material": "amorphous SiO₂/largely crystalline HfO₂ with an oxide layer of 75% Te and 25% Dy", "family": "dipole layers between amorphous silica and largely crystalline hafnia", "design": {"dopant": "Te", "codopant": "Dy", "share": 25}, "added_cations_1e14_per_cm2": {"Dy": 1.81, "Te": 5.44}, "method": "Learned potentials made this structure. NEP89 quenched the two films, and PET-MAD relaxed them, and then, with every mass set to 25 u, melted the middle of the stack at 5000 K, held it at 3200 K for 4.5 ps, cooled it to 1400 K in 9 ps and then to 100 K, and relaxed it. r²SCAN in our DFT code at 500 eV (PAW, Γ point, dipole correction) then relaxed it for up to 12 steps, towards 0.12 eV/Å. Atoms tagged 0 stayed where the potentials put them, and those tagged 2 moved as one body. The undoped stacks' and crystalline oxides' values were calculated beforehand in our DFT code, with the same PAW files. A threshold shift is the vacuum step of a blank, which is the same stack with a layer of HfO₂, less this stack's. The learned potential is poor for open 4f shells, so it melted Y in place of Dy, and only the DFT relaxation tells the two apart. There Dy is trivalent, with its 4f electrons held in the core, so their levels are left out of the gap.", "check_against_measurements": "This method missed its check: for six elements, differences between mean shifts were 0.32 V off, where 0.25 was allowed and predicting no change gives 0.44. That supports a large change's direction, and not its size. The other quantities are unchecked. Measured with Dy alone, in other stacks: about −0.25 V from a 1 nm cap, of which an unknown share reached the interface (Van Elshocht et al., Journal of Vacuum Science and Technology B 27, 209, 2009). No measured shift was compared for Te.", "limits": "There is no silicon channel, gate metal or fixed charge, and the layer was put at the interface by hand. The potentials have no explicit long-range electrostatics. PET-MAD's energies favour large dipoles more than r²SCAN's do, so it probably exaggerates differences between layers. The slab's free faces can set its gap. The melt's height is fixed by an assumed volume for each oxide, which the added thickness mostly repeats.", "note": "This is one small glass. Its step scatters from glass to glass by 0.6 to 1.2 V, depending on the layer, so only the mean of many is a prediction. A state's shares are as our DFT code divides it among the atoms, and another division would give other shares.", "caution": "Some of these results are doubtful; see the notes after them.", "zero_of_the_shifts": "The blank only adds HfO₂ to HfO₂, which should shift nothing, yet its vacuum step lies 0.26 ± 0.05 V from that of the stack with no layer, for an unknown cause. So the zero of these shifts is unsure by about that much, and those from the blank were mostly more negative than the measured ones.", "threshold_shift_of_all_cells_V": {"mean": -0.775, "standard_error": 0.076, "cells": 127, "mean_from_the_stack_with_no_layer": -0.503}, "r2SCAN": {"vacuum_step_hafnia_less_silica_eV": 0.439, "slab_gap_eV": 2.838, "highest_filled_state_shares": {"Si": 0.0, "O": 0.95, "Hf": 0.05, "Te": 0.0, "Dy": 0.0}, "lowest_empty_state_shares": {"Si": 0.01, "O": 0.45, "Hf": 0.03, "Te": 0.5, "Dy": 0.01}, "threshold_shift_V": -2.461, "largest_force_left_eV_per_angstrom": 0.089, "dopants": {"Dy": {"effective_coordination_number": 5.85, "oxygen_bond_angstrom": 2.264, "share_of_its_oxygens_on_Si": 0.09, "share_of_its_oxygens_on_Hf": 0.55}, "Te": {"effective_coordination_number": 3.04, "oxygen_bond_angstrom": 1.893, "share_of_its_oxygens_on_Si": 0.06, "share_of_its_oxygens_on_Hf": 0.44}}, "Si_O_Si_bridges": 47, "oxygens_on_one_Si": 2, "O_O_bonds": 0}, "structure_from_the_learned_potentials": {"cell_angstrom": [10.5, 10.5, 30.0], "elements": "Si O Si O Si O Si Si O O O Si O Si O O O Si O O O O Si O Si O O O O Si O O O O O O Si Si Si Si Si O O O O O Si O O O O O O O O O Si O O O Si Si O O O Si O Si O O Si Si O O Hf Hf O O Hf O Hf O O O O Hf Hf O Hf O Hf O O Hf O O O O O Hf O Hf O O O O Hf O O O O Hf O O Hf O O Hf Hf O O Hf O Hf Hf O Hf O O O Hf O O O Hf O O O O O O Hf Hf O O Te O O O O O O O Te Te O O Te Dy Te O O Te Dy O O O", "tags": "01010000111111011111110110011001001011101000011110000010000101001101001012122112212112211222111221112121111122121111221112221212122122122212122211111111111111111111111", "positions_angstrom": [[3.743, 9.258, 7.338], [4.624, 4.188, 10.987], [0.996, 9.025, 6.497], [3.564, 1.808, 10.717], [5.669, 6.847, 7.505], [3.729, 0.395, 7.552], [1.188, 6.043, 6.178], [9.689, 3.949, 5.946], [8.382, 8.969, 12.671], [1.81, 8.396, 12.51], [8.438, 4.144, 12.552], [8.712, 1.252, 9.406], [1.15, 7.505, 10.154], [1.54, 4.343, 10.862], [6.398, 7.084, 8.93], [7.79, 6.516, 13.5], [4.096, 2.689, 13.091], [7.567, 4.919, 13.712], [0.151, 4.615, 10.066], [8.796, 0.069, 10.535], [5.975, 4.56, 13.393], [1.652, 3.081, 11.922], [3.985, 4.706, 6.299], [8.21, 0.984, 13.063], [2.889, 2.031, 12.169], [5.349, 4.508, 5.373], [6.988, 3.467, 7.207], [8.79, 2.6, 10.323], [2.481, 0.572, 12.755], [10.188, 5.199, 8.612], [9.614, 4.097, 7.573], [0.052, 10.412, 12.471], [8.946, 6.193, 8.896], [3.477, 3.138, 6.537], [1.833, 5.666, 11.796], [4.702, 2.614, 8.619], [5.279, 3.555, 12.335], [8.54, 7.401, 12.383], [3.924, 3.175, 9.898], [4.295, 1.884, 7.234], [7.799, 3.534, 11.17], [2.595, 9.152, 6.189], [4.532, 5.652, 7.549], [8.241, 4.316, 5.241], [0.747, 9.041, 8.108], [2.553, 4.001, 9.62], [1.107, 7.116, 11.724], [7.8, 7.204, 10.992], [10.11, 6.986, 12.313], [8.18, 1.117, 6.202], [0.695, 7.567, 5.83], [9.844, 1.242, 8.212], [0.072, 10.287, 6.009], [0.232, 5.026, 5.36], [1.706, 10.007, 10.432], [2.716, 5.594, 5.774], [6.854, 4.629, 6.055], [5.634, 1.477, 6.422], [7.288, 1.22, 8.613], [6.501, 2.666, 11.702], [9.772, 1.103, 6.56], [8.97, 10.368, 12.151], [5.046, 8.304, 7.002], [3.22, 8.6, 8.732], [7.256, 4.755, 10.237], [7.569, 6.274, 9.721], [6.85, 6.189, 6.565], [1.726, 8.787, 9.349], [0.929, 5.877, 7.788], [10.278, 2.436, 5.762], [1.531, 9.951, 12.039], [7.044, 1.832, 7.117], [4.187, 8.37, 21.037], [3.059, 3.058, 22.746], [5.499, 1.285, 19.462], [1.81, 6.55, 24.333], [5.913, 4.805, 24.757], [7.639, 1.788, 15.822], [2.76, 10.055, 20.656], [0.663, 4.801, 24.759], [1.81, 3.053, 24.333], [4.211, 1.441, 21.073], [8.308, 3.052, 22.747], [4.188, 4.72, 21.089], [6.39, 8.264, 17.341], [9.722, 8.301, 23.229], [7.06, 3.053, 24.333], [7.018, 5.933, 18.717], [2.682, 3.074, 20.695], [0.666, 8.301, 24.753], [4.472, 8.305, 23.228], [5.587, 10.054, 22.943], [1.517, 6.509, 19.109], [5.546, 4.781, 19.489], [3.957, 3.159, 19.013], [0.665, 1.303, 24.756], [8.307, 6.556, 22.746], [9.456, 1.361, 21.027], [10.382, 5.088, 17.145], [5.244, 8.507, 19.097], [3.106, 4.806, 24.705], [8.068, 6.51, 20.559], [0.336, 6.549, 22.943], [1.682, 8.289, 20.891], [9.564, 10.02, 15.272], [1.67, 4.827, 20.928], [8.004, 9.961, 20.597], [9.41, 8.296, 21.109], [0.338, 3.053, 22.943], [3.057, 10.052, 22.745], [9.382, 9.962, 19.161], [9.723, 4.801, 23.23], [9.516, 6.603, 19.206], [9.472, 4.744, 21.045], [0.208, 1.248, 19.412], [4.854, 6.76, 15.39], [8.357, 1.306, 24.704], [1.809, 10.051, 24.33], [0.271, 8.284, 19.416], [10.359, 1.33, 17.328], [8.467, 7.495, 16.11], [9.723, 1.304, 23.229], [5.915, 1.303, 24.758], [7.059, 6.554, 24.332], [8.05, 3.034, 20.617], [3.107, 8.303, 24.703], [2.896, 6.568, 20.614], [3.107, 1.305, 24.698], [6.887, 8.17, 20.444], [8.354, 4.804, 24.701], [4.472, 4.804, 23.23], [1.656, 1.311, 20.925], [8.358, 8.304, 24.705], [8.307, 10.055, 22.747], [0.251, 4.877, 19.416], [5.586, 3.054, 22.944], [3.058, 6.554, 22.746], [5.916, 8.306, 24.756], [2.157, 6.37, 16.058], [0.334, 10.052, 22.943], [6.567, 3.005, 19.156], [4.475, 1.303, 23.227], [7.061, 10.053, 24.334], [5.586, 6.555, 22.942], [1.376, 10.086, 19.113], [3.961, 3.104, 17.077], [4.46, 6.531, 19.272], [6.856, 9.687, 15.133], [1.294, 3.055, 19.113], [7.888, 4.646, 15.264], [5.247, 4.467, 17.205], [9.257, 3.15, 18.933], [4.984, 1.574, 17.179], [0.474, 0.688, 15.646], [6.823, 0.948, 14.424], [10.443, 2.347, 14.971], [6.925, 4.798, 20.983], [7.994, 9.224, 16.746], [9.15, 3.198, 16.643], [3.414, 7.847, 15.809], [0.34, 8.151, 17.256], [4.134, 10.209, 19.205], [0.167, 6.688, 16.112], [6.62, 6.182, 16.568], [6.949, 1.258, 20.927], [6.638, 10.2, 19.001], [3.716, 8.338, 17.55]]}, "structure_after_r2SCAN": {"cell_angstrom": [10.5, 10.5, 30.0], "elements": "Si O Si O Si O Si Si O O O Si O Si O O O Si O O O O Si O Si O O O O Si O O O O O O Si Si Si Si Si O O O O O Si O O O O O O O O O Si O O O Si Si O O O Si O Si O O Si Si O O Hf Hf O O Hf O Hf O O O O Hf Hf O Hf O Hf O O Hf O O O O O Hf O Hf O O O O Hf O O O O Hf O O Hf O O Hf Hf O O Hf O Hf Hf O Hf O O O Hf O O O Hf O O O O O O Hf Hf O O Te O O O O O O O Te Te O O Te Dy Te O O Te Dy O O O", "tags": "01010000111111011111110110011001001011101000011110000010000101001101001012122112212112211222111221112121111122121111221112221212122122122212122211111111111111111111111", "positions_angstrom": [[3.743, 9.258, 7.338], [4.665, 4.191, 11.002], [0.996, 9.025, 6.497], [3.584, 1.828, 10.716], [5.669, 6.847, 7.505], [3.729, 0.395, 7.552], [1.188, 6.043, 6.178], [9.689, 3.949, 5.946], [8.412, 9.013, 12.688], [1.829, 8.429, 12.491], [8.523, 4.167, 12.469], [8.71, 1.265, 9.41], [1.153, 7.524, 10.149], [1.573, 4.376, 10.862], [6.398, 7.084, 8.93], [7.794, 6.522, 13.449], [4.148, 2.686, 13.081], [7.679, 4.913, 13.66], [0.184, 4.63, 10.055], [8.771, 0.115, 10.555], [6.088, 4.489, 13.406], [1.695, 3.114, 11.91], [3.985, 4.706, 6.299], [8.254, 1.059, 13.075], [2.919, 2.056, 12.176], [5.349, 4.508, 5.373], [6.988, 3.467, 7.207], [8.817, 2.654, 10.242], [2.508, 0.591, 12.739], [10.188, 5.199, 8.612], [9.614, 4.097, 7.573], [0.078, 10.459, 12.393], [8.946, 6.193, 8.896], [3.477, 3.138, 6.537], [1.855, 5.702, 11.791], [4.702, 2.614, 8.619], [5.345, 3.534, 12.334], [8.557, 7.451, 12.382], [3.949, 3.195, 9.912], [4.295, 1.884, 7.234], [7.828, 3.556, 11.126], [2.595, 9.152, 6.189], [4.532, 5.652, 7.549], [8.241, 4.316, 5.241], [0.747, 9.041, 8.108], [2.596, 4.046, 9.622], [1.12, 7.146, 11.726], [7.831, 7.27, 10.972], [10.121, 7.015, 12.292], [8.18, 1.117, 6.202], [0.695, 7.567, 5.83], [9.844, 1.242, 8.212], [0.072, 10.287, 6.009], [0.232, 5.026, 5.36], [1.749, 10.033, 10.406], [2.716, 5.594, 5.774], [6.854, 4.629, 6.055], [5.634, 1.477, 6.422], [7.288, 1.22, 8.613], [6.548, 2.664, 11.642], [9.772, 1.103, 6.56], [8.982, 10.426, 12.182], [5.046, 8.304, 7.002], [3.22, 8.6, 8.732], [7.249, 4.793, 10.234], [7.58, 6.305, 9.736], [6.85, 6.189, 6.565], [1.731, 8.8, 9.354], [0.929, 5.877, 7.788], [10.278, 2.436, 5.762], [1.551, 9.983, 12.016], [7.044, 1.832, 7.117], [4.496, 8.527, 20.85], [3.349, 3.209, 22.577], [5.825, 1.427, 19.305], [2.1, 6.701, 24.163], [6.203, 4.956, 24.587], [8.088, 1.819, 15.869], [3.082, 10.21, 20.488], [0.954, 4.952, 24.59], [2.101, 3.203, 24.163], [4.51, 1.586, 20.897], [8.598, 3.203, 22.578], [4.478, 4.857, 20.901], [6.799, 8.322, 17.258], [10.012, 8.451, 23.059], [7.35, 3.204, 24.164], [7.354, 6.034, 18.57], [2.989, 3.215, 20.529], [0.956, 8.452, 24.584], [4.763, 8.455, 23.059], [5.877, 10.205, 22.774], [1.846, 6.656, 18.935], [5.858, 4.92, 19.341], [4.288, 3.231, 18.828], [0.956, 1.454, 24.586], [8.597, 6.707, 22.577], [9.749, 1.523, 20.852], [10.765, 5.247, 16.935], [5.561, 8.655, 18.945], [3.396, 4.957, 24.535], [8.384, 6.65, 20.397], [0.626, 6.7, 22.774], [1.998, 8.434, 20.726], [9.886, 10.11, 15.129], [1.966, 4.97, 20.756], [8.311, 10.104, 20.436], [9.716, 8.434, 20.935], [0.628, 3.204, 22.773], [3.347, 10.203, 22.576], [9.704, 10.109, 19.014], [10.013, 4.952, 23.06], [9.834, 6.75, 19.024], [9.769, 4.889, 20.859], [0.529, 1.392, 19.269], [5.243, 6.881, 15.228], [8.647, 1.457, 24.535], [2.099, 10.202, 24.16], [0.592, 8.428, 19.27], [10.706, 1.421, 17.186], [8.81, 7.593, 15.903], [10.013, 1.454, 23.06], [6.205, 1.454, 24.589], [7.349, 6.704, 24.162], [8.358, 3.186, 20.453], [3.398, 8.454, 24.534], [3.21, 6.711, 20.446], [3.397, 1.456, 24.528], [7.204, 8.313, 20.265], [8.644, 4.955, 24.532], [4.763, 4.955, 23.06], [1.954, 1.462, 20.766], [8.648, 8.454, 24.535], [8.597, 10.205, 22.578], [0.572, 5.027, 19.253], [5.877, 3.204, 22.775], [3.348, 6.704, 22.577], [6.206, 8.457, 24.586], [2.529, 6.561, 15.874], [0.624, 10.203, 22.774], [6.881, 3.152, 18.997], [4.765, 1.454, 23.058], [7.351, 10.204, 24.164], [5.876, 6.706, 22.772], [1.701, 10.231, 18.951], [4.261, 3.265, 16.912], [4.78, 6.682, 19.105], [7.089, 9.834, 15.155], [1.627, 3.204, 18.921], [8.132, 4.635, 15.167], [5.515, 4.634, 17.054], [9.588, 3.303, 18.75], [5.317, 1.759, 16.878], [0.81, 0.73, 15.54], [7.014, 1.122, 14.591], [10.848, 2.389, 14.825], [7.217, 4.945, 20.84], [8.359, 9.284, 16.647], [9.582, 3.314, 16.499], [3.823, 7.986, 15.602], [0.673, 8.297, 17.088], [4.454, 10.366, 19.025], [0.549, 6.85, 15.937], [6.978, 6.275, 16.447], [7.244, 1.4, 20.763], [6.962, 10.349, 18.813], [4.116, 8.503, 17.318]]}, "notes_on_the_results": {"known_limit": "Where our DFT code holds a lanthanide's 4f shell in the core, it uses pslibrary's PAW files with an added f projector. That projector was set by agreement with VASP, so a repeat in VASP isn't wholly independent. "}, "run_times": ["melt and quench of 2 cells with the learned potential PET-MAD, 64 runs (167 atoms): 2,079 to 9,464 s each on 4 vCPUs (AMD EPYC, Intel Xeon).", "r²SCAN relaxation in our DFT code, 127 runs (167 atoms): 166 to 764 s each on 16 vCPUs (AMD EPYC, Intel Xeon).", "HSE06 single point in our DFT code, 4 runs (167 atoms): 463 to 773 s each on 16 vCPUs (AMD EPYC)."]}